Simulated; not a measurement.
{"formula": "YZn4Ga3", "space_group": "P4/mmm", "property": "optical response and colour of a metal", "method": {"name": "r²SCAN", "program": "dft", "known_error": "In our tests on 21 metals, its reflectance near 633 nm missed the measured one by 4 percentage points in the median, but by 19 to 28 in copper, TiN and AuAl₂, and in an earlier test by 38 in VN."}, "notes": ["The spectrum is that of independent particles, without local fields or spin–orbit coupling. The free electrons' damping isn't calculated, but taken as 0.1 eV. The transitions between bands are smeared by 0.1 eV, and their lifetimes, which would smooth peaks and dips, are left out.", "A reflectance is a flat surface's at normal incidence, and the colour is that of its mirror reflection in daylight. They and ε are means over polarisations. The film is free-standing and has that mean ε, and the sunlight is AM1.5G. The sphere is far smaller than the wavelength, and a value for a range is a mean over photon energy. The dip is the lowest clear local minimum from 390 to 750 nm, and its place is only rough.", "The lowest plasmon is taken as the first energy at which ε₁ rises through zero with an ε₂ under 2, or under 5 if that zero is sharp. The strongest peak of energy loss can lie far higher. Over 8 eV ε₁ often grazes zero, so the plasmon can be many eV wide, and another zero could have counted. Its energy hasn't been tested against measurement."], "structure": {"cell": {"a": 4.198, "c": 7.987}, "sites": [["Y", "1a", 0, 0, 0], ["Zn", "4i", 0, 0.5, 0.3221], ["Ga", "1b", 0, 0, 0.5], ["Ga", "2h", 0.5, 0.5, 0.1491]], "relaxed_in": "r²SCAN", "starting_structure": "a calculated one from the Alexandria database"}, "values": {"unscreened_plasma_energy_of_free_electrons_eV": 5.76, "least_unscreened_plasma_energy_over_polarisations_eV": 4.53, "polarisation_of_plasmon_and_onset": "across c", "lowest_plasmon_eV": 13.78, "interband_onset_eV": null, "reflectance_percent": {"450 nm": 58, "550 nm": 56, "633 nm": 50, "650 nm": 48}, "permittivity_at_633_nm": {"ε1": 7.2, "ε2": 20}, "dip_in_reflectance": {"wavelength_nm": 700, "reflectance_percent": 47}, "interband_ε2": {"0.5 eV": 42, "0.75 eV": 39, "1 eV": 30, "1.25 eV": 25, "1.5 eV": 17, "2 eV": 21, "3 eV": 22, "5 eV": 5.9}, "colour_CIELAB": {"L*": 79, "a*": -3, "b*": -2, "C*": 4}, "sunlight_absorbed_by_an_opaque_piece_percent": 39, "daylight_through_a_10_nm_film_percent": 17, "width_of_hyperbolic_range_eV": 0.0, "absorption_of_a_small_sphere_in_water_um2_per_um3": {"400 to 700 nm": 11, "700 to 1350 nm": 6.4}, "mean_interband_ε2_from_800_to_2500_nm": 31}, "ground_state": {"method": "r²SCAN", "program": "dft", "energy_above_hull_meV_per_atom": 21, "magnetic_order": "none"}, "notes_on_the_results": {"notes": ["The free electrons' plasma energy is 5.76 eV (6.3 across c and 4.5 along c). The plasmon is given for light polarised across c, where the crystal conducts best. That polarisation's ε₁ first rises through zero at 1.65 eV, but with an ε₂ of 13 that is too damped to count as a plasmon. The lowest zero that is sharp, or has little loss, is the plasmon at 13.78 eV.", "Up to 8 eV, the mean ε₂ of the transitions between bands has a local peak of 26 at 2.3 eV. For light polarised across c, the ε₂ of the transitions between bands is already over 1 at 0.3 eV, the lowest energy that is looked at, so no onset is given. A clear window, in which it stays under 1 just above the plasmon, is looked for only where the plasmon lies under 5 eV.", "At 633 nm, by axis, ε is 10 + 17i across c and 0.85 + 25i along c. Depending on the polarisation, it reflects 46% across c and 57% along c, a contrast of 10 points by the unrounded values.", "Between 0.5 and 5 eV, a small sphere of it in water absorbs with its most prominent peak at 1.60 eV, where its cross-section for each volume is 11 μm² per μm³ and ε is −2.0 + 13i for the polarisation that absorbs most. By 5 eV that cross-section has risen further, to 62. The sphere's plasmon needs ε₁ near −3.5 and a small ε₂.", "From 2.52 eV to 3.04 eV, ε₁ is negative for one polarisation and positive for another, and that is the widest of several such stretches. But to count as hyperbolic it has to be larger in size than ε₂ in both, and no such range is 0.05 eV wide. Within that stretch it comes nearest at 2.80 eV, where ε is −4.3 + 23i across c and 2.0 + 23i along c."]}, "run_times": {"this_property": ["r²SCAN single point with independent-particle optics (8 atoms, 432 k-points, 97 bands, k·p interpolation between the k-points): 60 s on 4 vCPUs (AMD EPYC)."]}}